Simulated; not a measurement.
{"material": "amorphous SiO₂/largely crystalline HfO₂ with an oxide layer of 50% Tb and 50% W", "family": "dipole layers between amorphous silica and largely crystalline hafnia", "design": {"dopant": "W", "codopant": "Tb", "share": 50}, "added_cations_1e14_per_cm2": {"Tb": 3.63, "W": 3.63}, "method": "Learned potentials made this structure. NEP89 quenched the two films, and PET-MAD relaxed them, and then, with every mass set to 25 u, melted the middle of the stack at 5000 K, held it at 3200 K for 4.5 ps, cooled it to 1400 K in 9 ps and then to 100 K, and relaxed it. r²SCAN in our DFT code at 500 eV (PAW, Γ point, dipole correction) then relaxed it for up to 12 steps, towards 0.12 eV/Å. Atoms tagged 0 stayed where the potentials put them, and those tagged 2 moved as one body. The undoped stacks' and crystalline oxides' values were calculated beforehand in our DFT code, with the same PAW files. A threshold shift is the vacuum step of a blank, which is the same stack with a layer of HfO₂, less this stack's. The learned potential is poor for open 4f shells, so it melted Y in place of Tb, and only the DFT relaxation tells the two apart. There Tb is trivalent, with its 4f electrons held in the core, so their levels are left out of the gap.", "check_against_measurements": "This method missed its check: for six elements, differences between mean shifts were 0.32 V off, where 0.25 was allowed and predicting no change gives 0.44. That supports a large change's direction, and not its size. The other quantities are unchecked. No measured shift was compared for Tb. No measured shift was compared for W.", "limits": "There is no silicon channel, gate metal or fixed charge, and the layer was put at the interface by hand. The potentials have no explicit long-range electrostatics. PET-MAD's energies favour large dipoles more than r²SCAN's do, so it probably exaggerates differences between layers. The slab's free faces can set its gap. The melt's height is fixed by an assumed volume for each oxide, which the added thickness mostly repeats.", "note": "This is one small glass. Its step scatters from glass to glass by 0.6 to 1.2 V, depending on the layer, so only the mean of many is a prediction. A state's shares are as our DFT code divides it among the atoms, and another division would give other shares.", "caution": "Some of these results are doubtful; see the notes after them.", "zero_of_the_shifts": "The blank only adds HfO₂ to HfO₂, which should shift nothing, yet its vacuum step lies 0.26 ± 0.05 V from that of the stack with no layer, for an unknown cause. So the zero of these shifts is unsure by about that much, and those from the blank were mostly more negative than the measured ones. This layer's mean shift is negative from the blank and positive from the stack with no layer, so the calculation doesn't show which way it moves a threshold.", "threshold_shift_of_all_cells_V": {"mean": -0.208, "standard_error": 0.063, "cells": 125, "mean_from_the_stack_with_no_layer": 0.048}, "r2SCAN": {"vacuum_step_hafnia_less_silica_eV": -2.29, "slab_gap_eV": 3.899, "highest_filled_state_shares": {"O": 0.94, "Si": 0.03, "Hf": 0.0, "Tb": 0.02, "W": 0.0}, "lowest_empty_state_shares": {"O": 0.4, "Si": 0.0, "Hf": 0.11, "Tb": 0.02, "W": 0.47}, "threshold_shift_V": 0.291, "largest_force_left_eV_per_angstrom": 0.149, "dopants": {"Tb": {"effective_coordination_number": 5.01, "oxygen_bond_angstrom": 2.239, "share_of_its_oxygens_on_Si": 0.41, "share_of_its_oxygens_on_Hf": 0.32}, "W": {"effective_coordination_number": 3.96, "oxygen_bond_angstrom": 1.781, "share_of_its_oxygens_on_Si": 0.0, "share_of_its_oxygens_on_Hf": 0.44}}, "Si_O_Si_bridges": 44, "oxygens_on_one_Si": 8, "O_O_bonds": 0}, "HSE06_on_that_structure": {"vacuum_step_hafnia_less_silica_eV": -2.426, "slab_gap_eV": 5.042}, "structure_from_the_learned_potentials": {"cell_angstrom": [10.5, 10.5, 30.0], "elements": "O O O O Si O O Si O O O Si O O Si O O Si O O O O O O O O O O Si O Si O Si O O Si O Si O O O O Si O Si O O Si O O Si Si Si O O Si O O O O O Si Si O Si Si O Si Si Si O O O O O O O O O O O Hf Hf O Hf Hf O O O O O O O O O O O O O Hf O Hf O Hf O O O Hf O O O O Hf O O O O O Hf O Hf O Hf Hf Hf Hf Hf Hf Hf Hf O O O Hf Hf O O Hf O O O Hf O Hf Tb O O O W O O W O O O O W O O O O Tb O Tb Tb O O W O O", "tags": "10111101010011110011001101001001100010001001010101010111000000010100100111211111222121211122212122222212121112221111221211211111212212222222111211111111111111111111111111", "positions_angstrom": [[0.772, 1.671, 10.001], [8.316, 8.392, 5.426], [5.02, 3.785, 11.595], [0.809, 8.408, 16.018], [2.184, 8.889, 15.273], [8.615, 5.17, 12.695], [6.318, 6.711, 5.248], [4.688, 2.221, 11.677], [1.421, 1.264, 5.501], [6.549, 0.206, 10.106], [6.534, 1.057, 5.926], [5.37, 5.598, 5.939], [4.137, 9.549, 10.151], [4.363, 5.286, 9.645], [8.796, 8.993, 11.493], [0.18, 2.695, 12.206], [9.181, 1.003, 5.568], [1.27, 0.757, 8.798], [7.85, 10.052, 12.243], [8.615, 1.612, 10.926], [0.269, 9.429, 5.702], [5.67, 9.144, 5.734], [8.405, 7.545, 12.114], [3.096, 7.474, 8.967], [2.613, 5.385, 7.542], [6.622, 5.808, 10.947], [7.86, 4.992, 8.104], [8.038, 2.604, 7.284], [5.075, 5.311, 11.112], [3.978, 0.631, 5.702], [2.709, 4.539, 6.158], [9.077, 6.103, 10.108], [2.751, 8.75, 9.924], [3.137, 3.019, 6.455], [5.168, 0.045, 8.0], [8.206, 8.943, 8.326], [1.567, 9.737, 9.384], [0.126, 0.5, 6.085], [1.202, 4.577, 5.566], [2.591, 0.856, 7.872], [3.417, 1.875, 12.585], [9.595, 8.329, 7.748], [6.825, 8.054, 6.009], [4.336, 6.206, 12.205], [2.78, 1.459, 6.37], [4.427, 1.657, 10.143], [8.992, 4.563, 5.764], [8.136, 6.034, 11.445], [10.44, 6.802, 5.774], [6.114, 1.587, 12.222], [10.389, 5.257, 6.247], [1.156, 8.58, 12.568], [3.793, 6.082, 8.383], [10.345, 9.328, 11.915], [9.586, 3.648, 9.815], [7.286, 0.828, 11.414], [3.939, 5.173, 5.27], [8.042, 10.459, 7.761], [7.034, 8.044, 7.638], [0.086, 0.824, 7.697], [4.993, 6.322, 7.34], [9.786, 8.22, 6.132], [7.77, 4.099, 6.754], [8.477, 8.93, 9.914], [9.235, 4.966, 8.973], [5.031, 0.26, 9.579], [6.305, 4.276, 6.096], [5.329, 0.082, 6.377], [10.017, 2.438, 10.787], [7.97, 1.132, 6.649], [10.423, 5.112, 7.881], [2.257, 8.338, 11.425], [9.912, 3.582, 21.019], [7.037, 10.487, 21.18], [5.718, 7.06, 24.698], [0.091, 0.568, 16.548], [4.874, 3.591, 20.896], [2.6, 2.045, 15.303], [1.64, 8.081, 18.802], [1.878, 7.054, 21.05], [8.48, 1.808, 22.936], [1.76, 8.805, 24.325], [4.346, 0.056, 23.225], [8.696, 3.126, 17.087], [9.594, 3.558, 23.225], [3.541, 3.706, 19.224], [5.758, 5.303, 22.742], [4.687, 5.511, 19.128], [7.598, 7.267, 17.587], [4.602, 7.136, 21.122], [8.159, 7.054, 24.751], [2.908, 0.056, 24.749], [3.231, 5.307, 22.937], [0.037, 2.691, 15.025], [0.467, 7.058, 24.697], [4.401, 0.025, 21.169], [5.718, 3.556, 24.7], [0.51, 8.804, 22.74], [2.908, 3.556, 24.752], [1.759, 5.306, 24.324], [8.159, 0.055, 24.749], [7.012, 8.805, 24.326], [2.732, 9.882, 16.589], [1.76, 1.804, 24.325], [2.234, 5.32, 19.167], [0.508, 5.307, 22.738], [1.973, 3.249, 20.491], [0.63, 8.713, 20.583], [4.314, 8.697, 18.96], [3.231, 1.807, 22.936], [8.482, 8.805, 22.936], [8.479, 5.307, 22.935], [5.949, 5.552, 20.635], [6.115, 10.413, 19.009], [8.051, 0.39, 17.264], [9.817, 7.066, 21.022], [8.159, 3.558, 24.752], [5.758, 1.798, 22.743], [8.672, 6.893, 19.298], [0.507, 1.797, 22.741], [0.907, 9.581, 17.636], [7.038, 7.43, 20.371], [7.011, 1.804, 24.327], [5.692, 9.027, 20.616], [3.224, 7.05, 19.526], [0.804, 5.197, 20.602], [0.712, 1.639, 20.588], [8.854, 3.532, 19.095], [4.345, 3.557, 23.229], [5.694, 1.549, 20.562], [2.908, 7.056, 24.75], [5.759, 8.804, 22.742], [9.965, 10.481, 21.151], [9.596, 0.057, 23.223], [7.011, 5.306, 24.327], [3.231, 8.806, 22.935], [0.468, 3.558, 24.694], [4.346, 7.058, 23.226], [5.718, 0.057, 24.698], [0.467, 0.056, 24.697], [1.468, 10.499, 19.595], [4.548, 10.424, 17.775], [3.918, 3.763, 17.204], [9.596, 7.057, 23.223], [3.88, 5.934, 14.209], [7.858, 8.029, 14.899], [9.686, 8.808, 18.967], [0.77, 7.232, 13.307], [0.716, 4.106, 15.91], [3.29, 7.837, 14.923], [9.928, 1.782, 19.12], [9.009, 1.482, 16.243], [9.994, 5.357, 19.044], [1.707, 9.666, 13.806], [4.223, 1.714, 18.988], [7.56, 5.079, 19.591], [4.157, 2.745, 15.759], [4.861, 3.799, 14.548], [5.131, 1.346, 16.32], [7.359, 2.341, 19.734], [5.65, 6.424, 15.611], [9.418, 6.585, 14.082], [1.126, 3.593, 17.527], [8.359, 0.219, 19.471], [1.494, 1.572, 13.398], [5.639, 9.195, 16.486], [2.152, 4.739, 15.044], [6.647, 7.764, 16.146], [8.303, 1.265, 14.706], [10.003, 5.418, 15.876]]}, "structure_after_r2SCAN": {"cell_angstrom": [10.5, 10.5, 30.0], "elements": "O O O O Si O O Si O O O Si O O Si O O Si O O O O O O O O O O Si O Si O Si O O Si O Si O O O O Si O Si O O Si O O Si Si Si O O Si O O O O O Si Si O Si Si O Si Si Si O O O O O O O O O O O Hf Hf O Hf Hf O O O O O O O O O O O O O Hf O Hf O Hf O O O Hf O O O O Hf O O O O O Hf O Hf O Hf Hf Hf Hf Hf Hf Hf Hf O O O Hf Hf O O Hf O O O Hf O Hf Tb O O O W O O W O O O O W O O O O Tb O Tb Tb O O W O O", "tags": "10111101010011110011001101001001100010001001010101010111000000010100100111211111222121211122212122222212121112221111221211211111212212222222111211111111111111111111111111", "positions_angstrom": [[0.773, 1.626, 10.043], [8.316, 8.392, 5.426], [4.635, 3.815, 11.722], [0.335, 7.921, 15.708], [1.817, 8.365, 15.139], [8.626, 5.077, 12.736], [6.318, 6.711, 5.248], [4.616, 2.195, 11.672], [1.421, 1.264, 5.501], [6.506, 0.201, 10.118], [6.534, 1.057, 5.926], [5.37, 5.598, 5.939], [4.078, 9.59, 10.162], [4.371, 5.23, 9.603], [8.662, 8.892, 11.5], [0.158, 2.651, 12.208], [9.181, 1.003, 5.568], [1.27, 0.757, 8.798], [7.785, 10.028, 12.228], [8.611, 1.576, 10.916], [0.269, 9.429, 5.702], [5.67, 9.144, 5.734], [8.238, 7.462, 12.136], [3.131, 7.484, 8.934], [2.613, 5.385, 7.542], [6.623, 5.527, 10.991], [7.86, 4.992, 8.104], [8.038, 2.604, 7.284], [5.021, 5.273, 11.084], [3.978, 0.631, 5.702], [2.709, 4.539, 6.158], [9.056, 6.053, 10.157], [2.733, 8.74, 9.878], [3.137, 3.019, 6.455], [5.168, 0.045, 8.0], [8.206, 8.943, 8.326], [1.546, 9.73, 9.361], [0.126, 0.5, 6.085], [1.202, 4.577, 5.566], [2.591, 0.856, 7.872], [3.401, 1.619, 12.562], [9.595, 8.329, 7.748], [6.825, 8.054, 6.009], [4.329, 6.313, 12.073], [2.78, 1.459, 6.37], [4.412, 1.695, 10.113], [8.992, 4.563, 5.764], [8.11, 5.924, 11.493], [10.44, 6.802, 5.774], [6.115, 1.7, 12.15], [10.389, 5.257, 6.247], [1.03, 8.313, 12.417], [3.793, 6.082, 8.383], [10.242, 9.183, 11.881], [9.592, 3.619, 9.784], [7.262, 0.832, 11.404], [3.939, 5.173, 5.27], [8.042, 10.459, 7.761], [7.034, 8.044, 7.638], [0.086, 0.824, 7.697], [4.993, 6.322, 7.34], [9.786, 8.22, 6.132], [7.77, 4.099, 6.754], [8.39, 8.871, 9.918], [9.235, 4.966, 8.973], [4.999, 0.275, 9.569], [6.305, 4.276, 6.096], [5.329, 0.082, 6.377], [9.995, 2.428, 10.776], [7.97, 1.132, 6.649], [10.423, 5.112, 7.881], [2.182, 8.234, 11.32], [9.244, 3.079, 20.802], [6.372, 10.01, 20.953], [5.038, 6.563, 24.455], [-0.537, 0.051, 16.349], [4.176, 3.098, 20.624], [2.273, 1.658, 15.134], [0.961, 7.584, 18.563], [1.217, 6.591, 20.821], [7.8, 1.312, 22.693], [1.08, 8.309, 24.082], [3.667, -0.44, 22.982], [8.182, 2.788, 16.906], [8.914, 3.062, 22.982], [2.816, 3.229, 18.827], [5.079, 4.806, 22.499], [3.996, 5.042, 18.861], [6.993, 6.735, 17.364], [3.92, 6.642, 20.884], [7.48, 6.558, 24.508], [2.228, -0.441, 24.506], [2.552, 4.81, 22.694], [-0.3, 2.223, 14.962], [-0.213, 6.562, 24.454], [3.731, -0.464, 20.923], [5.038, 3.059, 24.457], [-0.17, 8.308, 22.497], [2.228, 3.059, 24.51], [1.08, 4.809, 24.082], [7.479, -0.441, 24.506], [6.332, 8.308, 24.083], [2.203, 9.391, 16.444], [1.081, 1.307, 24.082], [1.563, 4.881, 18.945], [-0.171, 4.81, 22.496], [1.299, 2.775, 20.232], [-0.047, 8.221, 20.331], [3.69, 8.227, 18.708], [2.551, 1.311, 22.693], [7.802, 8.309, 22.693], [7.8, 4.81, 22.692], [5.221, 5.037, 20.38], [5.507, 9.908, 18.788], [7.411, 0.088, 16.998], [9.154, 6.583, 20.8], [7.479, 3.061, 24.509], [5.078, 1.301, 22.5], [7.995, 6.388, 19.11], [-0.172, 1.301, 22.498], [0.313, 9.112, 17.397], [6.358, 6.933, 20.145], [6.331, 1.308, 24.084], [5.043, 8.539, 20.378], [2.568, 6.597, 19.283], [0.161, 4.709, 20.373], [0.065, 1.159, 20.346], [8.171, 3.059, 18.922], [3.666, 3.061, 22.986], [5.009, 1.071, 20.305], [2.228, 6.559, 24.507], [5.079, 8.307, 22.499], [9.316, 9.996, 20.907], [8.917, -0.44, 22.98], [6.331, 4.809, 24.084], [2.551, 8.31, 22.692], [-0.212, 3.061, 24.452], [3.666, 6.561, 22.983], [5.038, -0.439, 24.455], [-0.213, -0.44, 24.454], [0.791, 10.016, 19.32], [4.014, 9.955, 17.504], [3.748, 3.308, 16.966], [8.917, 6.56, 22.98], [3.665, 5.502, 13.894], [7.758, 7.861, 14.918], [9.018, 8.299, 18.717], [0.643, 6.909, 13.032], [0.613, 3.542, 15.74], [2.879, 7.226, 14.951], [9.301, 1.337, 18.871], [8.475, 1.152, 16.056], [9.342, 4.852, 18.836], [1.577, 9.271, 13.725], [3.578, 1.202, 18.685], [6.883, 4.592, 19.409], [3.908, 2.304, 15.514], [4.711, 3.403, 14.407], [4.776, 0.849, 16.083], [6.688, 1.841, 19.496], [5.528, 6.115, 15.009], [9.428, 6.41, 14.214], [1.152, 2.974, 17.354], [7.722, -0.268, 19.215], [1.387, 1.212, 13.143], [5.164, 8.738, 16.216], [1.926, 4.2, 14.716], [6.324, 7.432, 15.85], [7.785, 1.109, 14.504], [9.994, 4.917, 15.833]]}, "notes_on_the_results": {"known_limit": "Where our DFT code holds a lanthanide's 4f shell in the core, it uses pslibrary's PAW files with an added f projector. That projector was set by agreement with VASP, so a repeat in VASP isn't wholly independent. "}, "run_times": ["melt and quench of 2 cells with the learned potential PET-MAD, 64 runs (170 atoms): 2,822 to 5,839 s each on 4 vCPUs (AMD EPYC, Intel Xeon).", "r²SCAN relaxation in our DFT code, 128 runs (170 atoms): 163 to 1,241 s each on 16 vCPUs (AMD EPYC, Intel Xeon).", "HSE06 single point in our DFT code, 3 runs (170 atoms): 606 to 1,069 s each on 16 vCPUs (AMD EPYC, Intel Xeon)."]}